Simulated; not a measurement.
{"formula": "CaPtSi3", "space_group": "I4mm", "property": "barrier to an atom's migration", "of": {"atom": "Si", "mechanism": "interstitial", "path": "the easiest that leads in all three directions"}, "method": {"name": "r²SCAN in a supercell, on paths from nudged elastic bands in the learned potential PET-MAD", "program": "The DFT code, with UPET 0.3.1 and ASE 3.30 for the paths", "known_error": ""}, "notes": ["The barrier is the least energy, above the lowest form of one isolated interstitial, at which the hops that were found join into one network in three directions. The energy to make the interstitial, its binding to other defects, and zero-point motion are left out.", "The supercell has 45 atoms and repeats every 9.9 Å, with the crystal's lattice held. The interstitial is neutral, since the crystal is a metal.", "The potential's own figures, the hops' lengths and the size corrections come from structures that the learned potential PET-MAD relaxed and DFT didn't. The potential was trained on r²SCAN.", "Each energy has its own size correction, for the strain between the defect and its periodic copies, which the potential finds in a cell of 270 atoms.", "An element's sites are numbered in the order in which the structure lists them.", "The search follows a limited number of forms and hops, and can miss a lower path.", "Fixed settings of the search for hops, unless a run says otherwise: BFGS relaxes the defect's forms to 0.015 eV/Å or for 150 steps, whichever comes first. Each hop is first relaxed halfway along, in up to 5 of the roomiest ways past the atoms in between. Only hops that may bear on a barrier, and a few more, get a band, by one of those ways. Another way gets one only if its middle lies below that band's top, so a lower way can be missed. A band starts with 5 to 9 images between its ends, and has springs of 1 eV/Å² and the improved tangent. FIRE moves it to 0.3 eV/Å or for 25 steps, and then, with its top image climbing and looser limits for the others, to 0.04 eV/Å or for 80 steps. A band that passes a resting place is split there. A top image that hasn't settled is then moved on its own, by BFGS. A hop is given up if its ends relax to other places, if over 0.12 eV/Å is left on its top image, or if an atom jumps over 2.2 Å between images. In a larger cell BFGS relaxes each form and saddle to 0.01 eV/Å or for 110 steps, with a saddle kept from moving along its unstable mode, or along its band if none is found. It counts as lost there if its fastest atom's distance to one of its 4 nearest neighbours changes by over 0.3 Å. Any band still running 120 minutes into the search is stopped, and so is any relaxation at 180 minutes.", "Fixed settings of the denser bands in PET-MAD: up to 12 hops that still have no saddle, and may decide the easiest path or the barrier that was asked for, get such bands from two starts, and keep the lower. Those have 7 to 35 images between their ends, whatever number the run has set, and springs of 5 eV/Å². FIRE moves them whole for up to 250 steps, and only then do their top images climb, by BFGS. They are given up 220 minutes into the search, and in this potential the search's other two limits on time are 180 minutes longer than usual.", "Fixed settings of DFT's correction of a hop: it takes up to 10 quasi-Newton steps, which start from the potential's force constants and move no atom over 0.2 Å. They end once the next is predicted to change the energy by under 0.02 eV, or 0.06 after the last that is allowed, and that change is added. A saddle whose first forces reach 0.15 eV/Å (rms) is also tested by a step off it, if any step is left.", "The values leave out spin–orbit coupling."], "structure": {"cell": {"a": 4.224, "c": 9.851}, "sites": [["Ca", "2a", 0, 0, 0], ["Pt", "2a", 0, 0, 0.358], ["Si", "2a", 0, 0, 0.5994], ["Si", "4b", 0, 0.5, 0.2407]], "relaxed_in": "r²SCAN", "starting_structure": "a calculated one from the Materials Project"}, "values": {"barrier_in_all_three_directions_eV": 1.35, "hops_calculated_in_DFT": [{"between": "form A and form C", "atoms_move_by_Å": [1.99, 1.1], "saddle_above_the_lowest_form_eV": 0.85}, {"between": "form A and form C", "atoms_move_by_Å": [2.5, 1.94, 1.12], "saddle_above_the_lowest_form_eV": 1.35}, {"between": "form B and form C", "atoms_move_by_Å": [2.52, 1.12], "saddle_above_the_lowest_form_eV": 1.55}], "neighbours_of_the_atom_that_moves_farthest": {"at_the_limiting_saddle": "2 Si at 2.28 to 2.52 Å and 2 Pt at 2.31 to 2.43 Å", "nearest_other_atom_there": "Ca at 2.57 Å", "nearest_Si_when_it_is_on_its_lattice_site": "2 at 2.53 Å"}, "size_correction_in_the_barrier_eV": -0.15, "by_the_learned_potential_alone": {"barrier_in_all_three_directions_eV": 1.31, "energies_along_the_limiting_hop_without_size_correction_eV": [0.0, 0.3, 0.75, 1.27, 1.45, 0.98, 0.32], "limiting_hop_bows_by_Å": 0.3}}, "ground_state": {"method": "r²SCAN", "program": "dft", "energy_above_hull_meV_per_atom": 12, "magnetic_order": "none"}, "notes_on_the_results": {"notes": ["As the potential relaxes it, without DFT, the interstitial can rest in several forms. Form A is a pair of Si atoms 2.17 Å apart, in place of one on a site of Si1. Form B, which is 0.30 eV higher, is a pair of Si atoms 2.20 Å apart, in place of one on a site of Si2. Form C, which is 0.31 eV higher, is at (0.00, 0.50, 0.49), with 4 Si at 2.34 to 2.70 Å, 2 Pt at 2.42 Å and 2 Ca at 2.65 Å.", "On the potential's interstitial and saddle, r²SCAN found forces of 0.13 eV/Å (rms). Relaxing them in r²SCAN moved atoms by up to 0.13 Å. That took 1 step for the interstitial and 1 step for the saddle.", "Of 24 candidate hops, the potential has a finished band for 13. The search dropped 11 of the 24 beforehand, for lying over about 5 eV halfway or for sliding to another resting place. With no correction for the cell's size, it has the limiting hop's top at 1.45 eV. The lowest hops that this calculation left to the potential are one from form B to form B, in which 3 atoms move together, by 1.42, 1.13 and 1.12 Å, with its top at 0.38 eV; one from form A to form B, in which 3 atoms move, but not in step, by 1.61, 1.12 and 1.10 Å, at 0.43 eV; one from form A to form A, in which the interstitial only turns in place, 2 atoms moving by 1.54 and 1.52 Å, at 1.60 eV.", "The easiest path, which crosses the crystal in the ab plane, takes 0.21 eV, by a calculation that rests partly on structures which only the potential relaxed.", "In the supercell the potential has 0.38 eV for the saddle that limits its own easiest path, and on the same structures, with no atom moved, a second potential, PET-OMat, has 0.06 eV."]}, "run_times": {"this_property": ["The learned potential PET-MAD, relaxations and nudged elastic bands for an interstitial's hops, then single points of the smaller cell in PET-OMat (46 atoms, at least 13 paths, minima and saddles relaxed again with 271 atoms): 37 min on 16 vCPUs (Intel Xeon).", "The learned potential PET-MAD, finite-difference Hessian to precondition DFT's steps, 4 runs (46 atoms): 38 to 43 s each on 4 vCPUs (AMD EPYC), summing to 2.7 min.", "r²SCAN single point, 8 runs (46 atoms, 96 k-points): 35 to 85 s each on 16 vCPUs (AMD EPYC), summing to 8.1 min.", "Together these used 12 vCPU-hours."]}}